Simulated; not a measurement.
{"formula": "HfCoRh4Zn2", "space_group": "P4/mmm", "property": "electric field gradients and quadrupole couplings", "method": {"name": "r²SCAN", "program": "dft", "known_error": "In our tests on 74 crystals, none a known magnet or with a U, 83 quadrupole couplings lay typically 10% from the measured ones, but small ones can be far off, and in four salts with nearly degenerate d orbitals Fe's Mössbauer splittings were mostly 1.6 to 3 times too large."}, "notes": ["The gradients are for atoms at rest. Vzz is the tensor's principal value of largest size. A coupling is the size of eQVzz/h, for the isotope's tabulated quadrupole moment Q (Stone, IAEA, INDC(NDS)-0833, 2021). A site's number counts its element's sites in the structure's order.", "Spin–orbit coupling is left out, which can move the gradients at and beside Hf. In our tests it moved some heavy elements' by next to nothing, and Bi's in Bi₂Se₃ by over half.", "The gradients are those of the magnetic state, whose order, uneven filling of the orbitals or slight distortion can give a site a gradient or an asymmetry that the structure's symmetry forbids. Where it makes a site's atoms differ, the largest is given. An NQR line leaves out the hyperfine field of that order, which would split it.", "The remaining notes are on the crystal's structure and ground state.", "r²SCAN puts the magnetic metals Cr, Fe and Co too low in energy beside many of their compounds, so one that has been made can seem unstable, most of all where that element is among its competing phases.", "r²SCAN can give a metal moments that are too large, or that the real one lacks, and can choose the wrong order."], "caution": "Some of these results are doubtful; see the notes after them.", "values": {"sites": {"Hf": {"Vzz_1e21_V_per_m2": 0.05, "asymmetry": 0.0, "isotope": "177Hf", "quadrupole_coupling_size_MHz": 4.19, "highest_NQR_line_MHz": 0.897}, "Co": {"Vzz_1e21_V_per_m2": 3.95, "asymmetry": 0.0, "Vzz_axis": "along c", "isotope": "59Co", "quadrupole_coupling_size_MHz": 40.2, "highest_NQR_line_MHz": 8.61}, "Rh": {"Vzz_1e21_V_per_m2": 1.04, "asymmetry": 0.87}, "Zn1": {"Vzz_1e21_V_per_m2": 0.08, "asymmetry": 0.0, "isotope": "67Zn", "quadrupole_coupling_size_MHz": 0.249, "highest_NQR_line_MHz": 0.075}, "Zn2": {"Vzz_1e21_V_per_m2": 0.05, "asymmetry": 0.0, "isotope": "67Zn", "quadrupole_coupling_size_MHz": 0.158, "highest_NQR_line_MHz": 0.047}}}, "structure": {"cell": {"a": 4.298, "c": 6.118}, "sites": [["Hf", "1a", 0, 0, 0], ["Co", "1d", 0.5, 0.5, 0.5], ["Rh", "4i", 0, 0.5, 0.2632], ["Zn", "1b", 0, 0, 0.5], ["Zn", "1c", 0.5, 0.5, 0]], "relaxed_in": "r²SCAN", "starting_structure": "a calculated one from the Open Quantum Materials Database"}, "ground_state": {"method": "r²SCAN", "program": "dft", "energy_above_hull_meV_per_atom": 48, "magnetic_order": "antiferromagnetic"}, "notes_on_the_results": {"notes": ["By Löwdin's projections, Co's d orbitals hold 7.45 electrons, and dxy + dx²−y² − (dxz + dyz)/2 − dz² is +0.11, with z along the axis of Vzz. These counts move charge from anions to cations, so they compare only between sites with like neighbours, and to about 0.03 electron. A positive imbalance makes Vzz more positive, but uneven p orbitals, which aren't counted, often outweigh it.", "At Hf, Rh, Zn1 and Zn2, a coarser mesh of k-points may change the gradient by up to a quarter, or by 0.04 × 10²¹ V/m² where it is small.", "Where the asymmetry is near 1, Vzz's sign and axis say little."]}, "run_times": {"this_property": ["r²SCAN single point with electric field gradients, 2 runs (16 atoms, spin-polarised): 53 s (384 k-points) and 68 s (864 k-points) on 16 vCPUs (Intel Xeon).", "r²SCAN single point (16 atoms, 384 k-points, spin-polarised): 46 s on 16 vCPUs (Intel Xeon).", "Together these used 45 vCPU-minutes."]}}